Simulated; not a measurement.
{"formula": "La7GeP5", "space_group": "Cmcm", "property": "Bader charges", "method": {"name": "r²SCAN+rVV10, with Bader's analysis of the density", "program": "our DFT code", "known_error": "In our tests on over 100 crystals, our DFT code's and VASP's mean charges of an element differed by 0.01 e in the median, and by about 0.3 e at most, in perchlorates, where our DFT code's match a calculation with all the electrons."}, "notes": ["Sites are numbered by element in the order of the structure's list, and are given only where an element's atoms differ by 0.05 e or more.", "A Bader charge is not an oxidation state: in a salt it's usually smaller, and in an alloy it also counts how the atoms share the space.", "Our own script averages the atoms' charges, and gives any maximum of the density on a bond between two like atoms of a non-metal or metalloid to those atoms.", "Electrons between the atoms, as in an electride, count as an atom's unless the density has a maximum there.", "The remaining notes are on the crystal's structure and ground state.", "r²SCAN+rVV10 can give a metal moments that are too large, or that the real one lacks, and can choose the wrong order."], "caution": "The crystal's structure or ground state is in some doubt; see the notes after the results.", "structure": {"cell": {"a": 4.272, "b": 14.004, "c": 25.162}, "sites": [["La", "4c", 0, 0.4556, 0.25], ["La", "8f", 0, 0.0879, 0.6062], ["La", "8f", 0, 0.1829, 0.1769], ["La", "8f", 0, 0.363, 0.5354], ["Ge", "4c", 0, 0.7982, 0.25], ["P", "4a", 0, 0, 0], ["P", "8f", 0, 0.2736, 0.0741], ["P", "8f", 0, 0.4533, 0.6448]], "relaxed_in": "r²SCAN+rVV10", "starting_structure": "a calculated one from the Alexandria database"}, "values": {"mean_charges_e": {"La": 1.55, "Ge": -1.95, "P": -1.78}, "charges_of_unlike_sites_e": {"La1": 1.35, "La2": 1.64, "La3": 1.45, "La4": 1.66}, "mean_basin_volumes_Å3": {"La": 24.6, "Ge": 41.1, "P": 32.6}}, "ground_state": {"method": "r²SCAN+rVV10", "program": "our DFT code", "energy_above_hull_meV_per_atom": 0, "magnetic_order": "ferromagnetic", "kind_of_order_is_decided_in_this_method": false}, "notes_on_the_results": {"notes": ["The remaining notes are on the crystal's structure and ground state.", "The magnetic order is undecided, since a rougher run with opposed spins, which are slight within the atomic spheres, ended near or below parallel spins and wasn't followed up."]}, "run_times": {"this_property": ["Our DFT code, r²SCAN+rVV10 single point with Bader charges (26 atoms, 160 k-points, spin-polarised): 3.5 min on 16 vCPUs (AMD EPYC)."]}}